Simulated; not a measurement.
{"formula": "AgGaSnSe4", "space_group": "I-4", "property": "Pockels effect", "method": {"name": "r²SCAN perturbation theory for χ⁽²⁾, the Raman tensors and the Born charges, and r²SCAN+rVV10 finite displacements for the vibrations at Γ, in a clamped cell at 0 K and at low optical frequency", "program": "The DFT code, with our own scripts for combining those by Veithen, Gonze and Ghosez's formula", "known_error": "In our tests on three crystals whose gaps in r²SCAN are under 1.5 eV, CdSe's r was 0.9 times the measured one, GaAs's 1.4 times, and CuCl's had the wrong sign."}, "notes": ["r is in Voigt's notation, with x, y and z along a, b and c. Symmetry gives the entries that aren't listed, and all change sign in the inverted crystal.", "Each largest value is over all polarisations of the light and directions of the field. The field's sense, which isn't given, is the one that makes r positive, and its parts' signs follow that.", "A field E changes the refractive index n by −n³rE/2.", "The values leave out spin–orbit coupling.", "The remaining notes are on the crystal's structure and ground state.", "r²SCAN+rVV10 puts Cu's and Ag's filled d levels too high, so such a compound's gap is typically 0.6 to 1.1 eV too narrow, and can close."], "values": {"largest_r_pm_per_V": 6.73, "largest_n3r_pm_per_V": 143, "largest_n3r_over_the_permittivity_along_the_field_pm_per_V": 13.9, "of_the_largest_r": {"light_polarised": "at θ = 50° from z and φ = −41° from x", "field": "at θ = 65° from z and φ = −40° from x", "electrons_part_pm_per_V": 4.43, "ions_part_pm_per_V": 2.3, "clamped_permittivity_along_the_field": 10.4, "vibrations_that_give_most": [{"frequency_cm-1": 46, "part_pm_per_V": 1.18, "kinetic_energy": "47% on Ag and 44% on Se"}, {"frequency_cm-1": 87, "part_pm_per_V": 0.77, "kinetic_energy": "44% on Se, 36% on Sn and 15% on Ga"}, {"frequency_cm-1": 227, "part_pm_per_V": -0.51, "kinetic_energy": "59% on Se and 39% on Sn"}]}, "r_pm_per_V": {"r41": -6.14, "r63": -4.74, "r51": 0.91, "r13": 0.64}, "electrons_parts_pm_per_V": {"r41": -3.86, "r63": -3.91, "r51": 0.35, "r13": 0.35}, "ions_parts_pm_per_V": {"r41": -2.28, "r63": -0.82, "r51": 0.56, "r13": 0.28}, "refractive_indices_for_light_polarised": {"across c": 2.762, "along c": 2.781}}, "structure": {"cell": {"a": 5.878, "c": 10.817}, "sites": [["Ag", "2a", 0, 0, 0], ["Ga", "2c", 0, 0.5, 0.25], ["Sn", "2b", 0, 0, 0.5], ["Se", "8g", 0.2379, 0.2498, 0.6432]], "relaxed_in": "r²SCAN+rVV10", "starting_structure": "a calculated one from the Materials Project"}, "ground_state": {"method": "r²SCAN+rVV10", "program": "dft", "energy_above_hull_meV_per_atom": 11, "magnetic_order": "none"}, "notes_on_the_results": {"notes": ["The electrons' response keeps r²SCAN's own gap, which is about 1.3 eV on its k-mesh, though a mesh can miss the band edges. The cell is clamped, as above its acoustic resonances, so the part that a piezoelectric strain adds is left out.", "The product n³r is largest for about the same light and field as r.", "The ratio of n³r to the clamped permittivity along the field is largest for about the same light and field as r."]}, "run_times": {"this_property": ["r²SCAN DFPT Raman tensors and χ⁽²⁾ with their ground state (7 atoms, 4×4×4 k-mesh, 9×9×9 k-mesh for the density and further k-points of its own for the field's response): 4.0 min on 16 vCPUs (AMD EPYC).", "r²SCAN+rVV10 finite-difference Γ-point phonons with their ground state (7 atoms, 128 k-points): 51 s on 16 vCPUs (AMD EPYC).", "r²SCAN DFPT permittivity and Born charges with their ground state (7 atoms, 128 k-points, 432-point k-mesh for the density and further k-points of its own for the field's response): 45 s on 16 vCPUs (AMD EPYC).", "Together these used 90 vCPU-minutes."]}}